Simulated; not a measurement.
{"formula": "CeOs2B2", "space_group": "Fddd", "property": "a calculation that gave no result", "of": {"calculation": "a search for hops in a learned potential", "settings": {"ion": "B", "by": "interstitial"}}, "method": {"name": "a search for hops in a learned potential, for the crystal as relaxed in r²SCAN", "program": "UPET 0.3.1, and the DFT code"}, "notes": ["The remaining notes are on the crystal's structure and ground state.", "r²SCAN leaves the 4f electron of trivalent Ce at the Fermi level, which can make an insulator a metal. A partly filled 4f shell has several states in r²SCAN, and a calculation can end in one that is up to 0.1 eV per atom above the lowest.", "r²SCAN can give a metal moments that are too large, or that the real one lacks, and can choose the wrong order."], "caution": "The crystal's structure or ground state is in some doubt; see the notes after the results.", "structure": {"origin_choice": 2, "cell": {"a": 6.608, "b": 9.008, "c": 10.028}, "sites": [["Ce", "8a", 0.125, 0.125, 0.125], ["Os", "16g", 0.125, 0.125, 0.4872], ["B", "16f", 0.125, 0.4405, 0.125]], "relaxed_in": "r²SCAN", "starting_structure": "a calculated one from the Materials Project"}, "ground_state": {"method": "r²SCAN", "program": "dft", "energy_above_hull_meV_per_atom": 0, "magnetic_order": "ferromagnetic", "kind_of_order_is_decided_in_this_method": false}, "notes_on_the_results": {"notes": ["No barrier is given for interstitial B, since the search in the learned potential failed to reach the saddle of a hop that may decide the barrier. So DFT had no sound path to calculate. The search ran in the learned potential PET-OMat, in a supercell of 60 atoms that repeats every 9.0 Å, with the crystal's lattice held. The interstitial and its saddles were then relaxed again in a cell of 240 atoms (14.8 Å), whose energies are given. The interstitial can rest in several forms. Form A is a pair of B atoms 1.68 Å apart that share one B site. Form B, which is 0.01 eV higher, is at (0.05, 0.35, 0.55), with 1 B at 1.67 Å and 3 Os at 2.09 to 2.16 Å. Form C, which is 0.18 eV higher, is at (0.30, 0.00, 0.59), with 1 B at 1.73 Å and 2 Os at 1.99 Å. Energies are counted from the interstitial's lowest form. The interstitial's lowest hops are one from form A to form C, of 0.95 Å, with its saddle at 0.18 eV; one from form A to form C, in which 2 atoms move together, by 2.49 and 0.95 Å, at 0.76 eV; one from form B to form B, in which 2 atoms move together, by 3.02 and 0.95 Å, at 0.76 eV; one from form A to form A, in which 3 atoms move together, by 2.70, 0.95 and 0.95 Å, at 0.76 eV; one from form C to form C, of 2.47 Å along ⟨120⟩, at 0.79 eV. Of 32 candidate hops, 21 were followed to a saddle, and 10 of those proved to be several hops in a row. The search dropped 9 of the 32 beforehand, for lying over about 5 eV halfway or for sliding to another resting place. As the potential relaxes them, without DFT, the hops that it followed to a saddle cross the crystal along a at 0.76 eV, which is at best an upper limit. That figure doesn't count as a value. Halfway along, and roughly relaxed by the potential in the smaller cell, 2 hops whose saddles weren't reached lie at 0.15 eV and 0.60 eV. The search broke down there, so that is no result. Every barrier, place, length and energy here, but the perfect crystal's, comes from structures that the learned potential relaxed and DFT didn't. Fixed settings of the search for hops, unless a run says otherwise: BFGS relaxes the defect's forms to 0.015 eV/Å or for 150 steps, whichever comes first. Each hop is first relaxed halfway along, in up to 5 of the roomiest ways past the atoms in between. Only hops that may bear on a barrier, and a few more, get a band, by one of those ways. Another way gets one only if its middle lies below that band's top, so a lower way can be missed. A band starts with 5 to 9 images between its ends, and has springs of 1 eV/Å² and the improved tangent. FIRE moves it to 0.3 eV/Å or for 25 steps, and then, with its top image climbing and looser limits for the others, to 0.04 eV/Å or for 80 steps. A band that passes a resting place is split there. A top image that hasn't settled is then moved on its own, by BFGS. A hop is given up if its ends relax to other places, if over 0.12 eV/Å is left on its top image, or if an atom jumps over 2.2 Å between images. In a larger cell BFGS relaxes each form and saddle to 0.01 eV/Å or for 110 steps, with a saddle kept from moving along its unstable mode, or along its band if none is found. It counts as lost there if its fastest atom's distance to one of its 4 nearest neighbours changes by over 0.3 Å. Any band still running 120 minutes into the search is stopped, and so is any relaxation at 180 minutes. Fixed settings of the denser bands in PET-OMat: up to 12 hops that still have no saddle, and may decide the easiest path or the barrier that was asked for, get such bands from two starts, and keep the lower. Those have 7 to 35 images between their ends, whatever number the run has set, and springs of 5 eV/Å². FIRE moves them whole for up to 250 steps, and only then do their top images climb, by BFGS. They are given up 220 minutes into the search, and in this potential the search's other two limits on time are 180 minutes longer than usual. Within one search, any second potential only recalculates the energies, with no atom moved, and its figures aren't given here.", "The remaining notes are on the crystal's structure and ground state.", "The magnetic order is undecided, since the lowest states are too close to rank with confidence."]}, "run_times": {"this_calculation": ["The learned potential PET-OMat, relaxations and nudged elastic bands for an interstitial's hops, then single points of the smaller cell in MACE-MPA-0 (61 atoms, at least 21 paths, minima and saddles relaxed again with 241 atoms): 63 min on 16 vCPUs (Intel Xeon)."]}}